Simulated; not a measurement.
{"formula": "BaMnF6", "space_group": "R-3m", "property": "electronic permittivity and Born charges", "method": {"name": "HSE06 perturbation theory, with the ions held, on the structure from r²SCAN+U (U = 1.7 eV on Mn), in its magnetic order", "program": "dft", "known_error": "In our tests of HSE06 on 15 magnetic insulators, beside four in which it gave no value or didn't finish, the electronic permittivity was typically 6% from the measured one, and no crystal's mean error was much over 10%, except in two compounds of Eu, whose values were 20 and 51% too high."}, "notes": ["The indices and the reflectance, at normal incidence, hold well below the gap and above the vibrations, and the polarisability is by Clausius and Mossotti's relation. A single permittivity is a mean over directions, and the single index and the reflectance follow from the mean electronic permittivity. The principal indices are listed lowest first, and the birefringence is their spread.", "Tensors have x along a and y in the plane of a and b, and a Born tensor is that of the atom at its site's listed position, with a row for each direction of the field.", "The remaining notes are on the crystal's structure and ground state.", "In our tests on five chlorides and bromides, the gap in r²SCAN with a U was up to 1.5 eV too narrow. We have tested no fluoride, whose gap may be several eV too narrow.", "r²SCAN+U can choose the wrong magnetic order, or give one to a crystal that really has none."], "caution": "Some of these results are doubtful; see the notes after them.", "values": {"electronic_permittivity": 2.56, "refractive_index": 1.6, "principal_refractive_indices": [1.583, 1.583, 1.632], "birefringence": 0.049, "reflectance_below_the_gap": 0.053, "electronic_polarisability_Å3_per_formula_unit": 9.0, "electronic_permittivity_tensor": [[2.51, 0, 0], [0, 2.51, 0], [0, 0, 2.67]], "born_charges_e": [{"site": "Ba", "mean": 2.87, "tensor": [[2.81, 0, 0], [0, 2.81, 0], [0, 0, 2.97]]}, {"site": "Mn", "mean": 3.73, "tensor": [[3.54, 0, 0], [0, 3.54, 0], [0, 0, 4.1]]}, {"site": "F", "mean": -1.1, "tensor": [[-1.33, 0.47, -0.48], [0.47, -0.79, 0.28], [-0.51, 0.29, -1.18]]}]}, "structure": {"cell": {"a": 7.348, "c": 7.07}, "sites": [["Ba", "3a", 0, 0, 0], ["Mn", "3b", 0, 0, 0.5], ["F", "18h", 0.114, 0.886, 0.6533]], "relaxed_in": "r²SCAN+U (U = 1.7 eV on Mn)", "starting_structure": "a calculated one, made by putting other elements into a structure from the Materials Project or the Crystallography Open Database and relaxing it with the learned potential PET-OMat"}, "ground_state": {"method": "r²SCAN+U", "program": "dft", "energy_above_hull_meV_per_atom": 0, "magnetic_order": "ferromagnetic", "kind_of_order_is_decided_in_this_method": false}, "notes_on_the_results": {"notes": ["The structure's stability wasn't tested in HSE06. In r²SCAN+U a vibration at Γ is imaginary, at 37i cm⁻¹.", "The remaining notes are on the crystal's structure and ground state.", "Learned potentials relaxed some other structures of this formula and put them higher, and DFT didn't calculate them, so one may still be lower.", "The magnetic order is undecided, since the lowest states are too close to rank with confidence.", "The gap depends on the order: in r²SCAN+U and on the same k-points, another state, with opposed spins and no net moment, has a gap that is 0.19 eV wider."]}, "run_times": {"this_property": ["HSE06 single point (8 atoms, 3×3×3 k-mesh, spin-polarised): 11 s on 16 vCPUs (AMD EPYC).", "HSE06 DFPT permittivity and Born charges with their ground state (8 atoms, 3×3×3 k-mesh, further k-points of its own for the field's response, spin-polarised): 70 s on 16 vCPUs (AMD EPYC).", "Together these used 22 vCPU-minutes."]}}